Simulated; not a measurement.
{"title": "Diffusion of K through RuTi, by Ru vacancies", "series": ["Guests in RuTi, on the Ru site", "K in intermetallic compounds, on a host atom's site"], "method": "Plane-wave PAW DFT in our DFT code, in a neutral periodic cell of the ideal crystal, of fixed size, at 0 K, with no zero-point energy or spin–orbit coupling. The learned potential PET-OMat-S 1.0 proposed starting structures, and gives none of the values. r²SCAN relaxed them with quicker settings: a 2×2×2 k-mesh, a smearing of 0.2 eV, coarser grids, larger cores for a host's late metals, and plane waves that fade out around 390 eV. r²SCAN's energies are single points at those structures, on a 5×5×5 mesh (interpolated from a coarser one) with that cutoff at 450 eV and a search for lower electronic and magnetic states, and are extrapolated from a smearing of 0.1 eV to none. PBEsol, RPBE and optB86b-vdW gave single points on the coarse mesh, with spin only where r²SCAN has moments and with those structures stretched to each one's own lattice, and take r²SCAN's correction for the mesh.", "search": "The potential found 6 forms and tried 25 paths between them. r²SCAN then made 7 relaxations, screened the saddles that could matter by single points, and made 4 climbing-image elastic bands, from bent starts. No saddle's vibrations were calculated. The search allows one vacancy, within 5.6 Å of the guest, and at most one host atom on a wrong site, so it leaves out clusters of vacancies. This is diffusion through the perfect lattice, while in a real film grain boundaries are often much faster.", "definitions": "The migration barrier is the highest saddle of the lowest path found on which the guest can travel without end, over the defect's lowest form. The pair has to travel as a whole, so the vacancy must also get round the guest, or leave it and come back. A binding energy is positive where the two attract. The activation energies are the highest saddle over the lone guest on its site, with and without the cost of making the vacancy, and hold at low temperature while few guests are paired. But where a vacancy costs less than the binding energy, most guests on these sites are paired in equilibrium, so the one with equilibrium vacancies counts from the pair, and equals the migration barrier. Clusters aren't allowed for. A guest that prefers another sort of site has to pay that difference too. A removed host atom goes to a reservoir at either of two limits. Each is where the host meets that pure element (hexagonal close-packed Ru; hexagonal close-packed Ti) or, if that comes first, where the other element's vacancies cost nothing. Each method has its own limits, which are named as in r²SCAN. These are outer bounds, which ignore antisites, the host's other compounds and any that the guest would form. A relaxation volume is by how much the defect would swell a free crystal, and directions are on the conventional cell's three axes.", "known_errors": "Against measurements, the main method's activation energies with equilibrium vacancies, taken at a pure element's chemical potential or midway between the two and not at these records' narrower limits, were 51% off on average (2.25 eV, and at worst 101% too high, for Mo in MoSi₂) for 10 cases in TiC, ZrC, NbC, NiAl, MoSi₂, TiSi₂, CoSi₂ and TiN, and 9 were too high. That misses our mark for the values. The other functionals erred alike. The cell's size and the search's limits explain a part. The rest, which wasn't tested, is probably that real samples are off stoichiometry, and diffuse by clusters of defects or along boundaries. So diffusion in a real film may be many decades faster. The barrier wasn't checked apart from the other terms. In tests, a final mesh 1.6 times as dense moved 9 barriers by 0.01 eV on average (0.4% of their size, and 0.03 eV at most), and 21 vacancies' formation energies by 0.03 eV on average (1.4% of their size, and 0.13 eV at most). Cells of twice the size moved 14 barriers by 0.09 eV on average (3.0% of their size, and 0.39 eV at most), and 12 vacancies' formation energies by 0.07 eV on average (2.3% of their size, and 0.29 eV at most). VASP in our DFT code's place moved 7 barriers by 0.01 eV on average (0.3% of their size, and 0.02 eV at most), and 4 vacancies' formation energies by 0.01 eV on average (0.3% of their size, and 0.02 eV at most). The search can miss a lower path or form. Of 53 routes that a test searched again, twice as hard and with other potentials, 4 ended with a saddle or a resting form over 0.1 eV lower, and 2 with one that much higher, by up to 23% of the barrier. Binding energies are less sure in proportion. The denser mesh moved 7 of them by 0.03 eV on average (9% of their size, and 0.06 eV at most), and the larger cells moved 10 by 0.04 eV (10%, and 0.14 eV at most).", "host": {"name": "RuTi", "structure": "CsCl type", "space_group": "Pm-3m (221)", "r²SCAN lattice constants, Å": [3.066, 3.066, 3.066], "r²SCAN bulk modulus, GPa": 229, "supercell": "108 sites, at least 13.01 Å from their images", "formation energy, eV per atom": {"r²SCAN": -0.85, "PBEsol": -0.75, "RPBE": -0.74, "optB86b-vdW": -0.76}, "r²SCAN mean Bader charges, e": {"Ru": -1.45, "Ti": 1.45}, "r²SCAN chemical potentials, in eV from the pure elements'": {"Ru-rich": {"Ru": 0.0, "Ti": -1.7}, "Ti-rich": {"Ru": -1.7, "Ti": 0.0}}}, "values": {"migration barrier, eV": {"r²SCAN": 4.36, "PBEsol": 4.14, "RPBE": 3.82, "optB86b-vdW": 3.96}, "vacancy's formation energy, eV": {"against pure Ru": {"r²SCAN": 2.89, "PBEsol": 2.72, "RPBE": 2.51, "optB86b-vdW": 2.67}, "Ru-rich": {"r²SCAN": 2.89, "PBEsol": 2.72, "RPBE": 2.51, "optB86b-vdW": 2.67}, "Ti-rich": {"r²SCAN": 1.19, "PBEsol": 1.21, "RPBE": 1.03, "optB86b-vdW": 1.14}}, "activation energy with equilibrium vacancies, eV": {"Ru-rich": {"r²SCAN": 6.42, "PBEsol": 6.21, "RPBE": 5.82, "optB86b-vdW": 6.1}, "Ti-rich": {"r²SCAN": 4.73, "PBEsol": 4.7, "RPBE": 4.34, "optB86b-vdW": 4.57}}, "binding energy of the lowest pair, eV": {"r²SCAN": 0.83, "PBEsol": 0.65, "RPBE": 0.51, "optB86b-vdW": 0.53}, "activation energy at a fixed concentration of vacancies, eV": {"r²SCAN": 3.53, "PBEsol": 3.5, "RPBE": 3.31, "optB86b-vdW": 3.43}, "r²SCAN binding energy of a pair 5.31 Å apart, partly with the quicker settings, eV": 0.07, "the path's highest hop that moves the guest": {"in which": "an atom of Ru moves 3.1 Å and the guest moves 1.12 Å", "its top over the lowest pair, eV": {"r²SCAN": 4.36, "PBEsol": 4.14, "RPBE": 3.82, "optB86b-vdW": 3.96}}, "directions": "That barrier is for travel in all three dimensions.", "agreement": "r²SCAN, PBEsol, RPBE and optB86b-vdW put the migration barrier from 3.82 to 4.36 eV, a spread of 12% of r²SCAN's value."}, "rates": {"about": "Each is log₁₀ of a rate in s⁻¹, as ν exp(−E/kT) with that functional's energy. ν is 4.5 THz, the frequency in a sine-shaped well of the limiting hop's r²SCAN height, length and mass. That leaves out the entropy and the number of equivalent hops, which can add two or more decades, and an error of 0.1 eV is 0.75 decades at 400 °C.", "one pair's passages over the highest saddle": {"100 °C": {"r²SCAN": -46.2, "PBEsol": -43.3, "RPBE": -39.0, "optB86b-vdW": -40.8}, "400 °C": {"r²SCAN": -20.0, "PBEsol": -18.3, "RPBE": -16.0, "optB86b-vdW": -17.0}, "800 °C": {"r²SCAN": -7.8, "PBEsol": -6.8, "RPBE": -5.3, "optB86b-vdW": -5.9}}}, "the lowest form, in r²SCAN": {"form": "The guest lies off the sites, 1.16 Å from the nearest. Empty sites: Ru (1.2 Å from the guest), Ru (1.9 Å from the guest).", "guest's nearest atoms' distances, Å": {"Ti": [2.45, 2.45, 2.45, 2.45]}, "guest's Bader charge, e": 0.38, "guest's Bader volume, Å³": 14.1, "guest's moment, μB": 0.0, "relaxation volume, Å³": 7.3, "atoms around the guest (x y z from it, Å)": "Ti 1.71 1.71 0.41; Ti 1.71 -1.71 0.41; Ti -1.71 1.71 0.41; Ti -1.71 -1.71 0.41; Ru 0.00 -3.11 -1.16; Ru 3.11 0.00 -1.16; Ru 0.00 3.11 -1.16; Ru -3.11 0.00 -1.16; Ti 1.51 -1.51 -2.64; Ti -1.51 -1.51 -2.64; Ti 1.51 1.51 -2.64; Ti -1.51 1.51 -2.64"}, "the highest saddle, in r²SCAN": {"on a hop in which": "an atom of Ru moves 3.1 Å and the guest moves 1.12 Å", "guest's nearest atoms' distances, Å": {"Ti": [2.56, 2.56, 2.67, 2.67, 2.95, 2.95, 3.0, 3.0], "Ru": [2.99, 3.1, 3.17, 3.17, 3.18]}, "guest's Bader charge, e": 0.38, "guest's Bader volume, Å³": 13.4, "guest's moment, μB": 0.0, "relaxation volume, Å³": 12.4, "atoms around the guest (x y z from it, Å)": "Ti -1.58 1.66 1.13; Ti -1.59 -1.66 1.13; Ti 1.71 -1.78 1.03; Ti 1.71 1.78 1.03; Ti -1.50 1.55 -2.01; Ti -1.50 -1.55 -2.01; Ru 1.51 0.00 2.58; Ti 1.59 1.55 -2.02; Ti 1.59 -1.55 -2.02; Ru -3.07 0.00 -0.48; Ru 0.05 3.13 -0.49; Ru 0.05 -3.13 -0.49; Ru 3.14 0.00 -0.47"}, "path": {"about": "Energies here are r²SCAN's with the quicker settings, over form A, which is the lowest with the final ones. These hops can be repeated without end, and each round advances the guest by 1.77 Å along [1 1 1] on average.", "forms": {"A": {"energy, eV": 0.0, "form": "The guest lies off the sites, 1.16 Å from the nearest. Empty sites: Ru (1.2 Å from the guest), Ru (1.9 Å from the guest)."}, "B": {"energy, eV": 0.81, "form": "The guest is on a site of Ru, 0.06 Å from its centre. Empty site: Ru (4.3 Å from the guest)."}}, "hops": [{"from": "A", "to": "B", "in which": "an atom of Ru moves 3.1 Å and the guest moves 1.12 Å", "top, eV": 4.37}, {"from": "B", "to": "A", "in which": "an atom of Ru moves 3.1 Å and the guest moves 1.12 Å", "top, eV": 4.37}, {"from": "A", "to": "A", "in which": "the guest moves 0.75 Å", "top, eV": 0.01}]}, "run_times": ["r²SCAN relaxation of the perfect supercell, in our DFT code (108 atoms): 68 s on 16 vCPUs (AMD EPYC).", "r²SCAN single points at the full cutoff, on the fine mesh with a search for lower electronic states, and on the coarse mesh, in our DFT code, 2 runs (107 to 108 atoms): 961 to 1,206 s each on 16 vCPUs (AMD EPYC).", "single points in PBEsol, RPBE, optB86b-vdW, in our DFT code, 2 runs (107 to 108 atoms): 183 to 217 s each on 8 vCPUs (AMD EPYC).", "relaxations of a reference crystal or molecule in each functional, in our DFT code, 8 runs (2 atoms): 6 to 15 s each on 8 vCPUs (AMD EPYC).", "a search for forms and paths with the learned potential PET-OMat-S 1.0, which only proposes structures (107 atoms): 313 s on 8 vCPUs (AMD EPYC).", "a stretch of the search for the lowest path, which is many r²SCAN relaxations and elastic bands, in our DFT code (107 atoms): 110 s on one H100.", "r²SCAN single points at the full cutoff, on the fine mesh with a search for lower electronic states, and on the coarse mesh, in our DFT code, 3 runs (107 to 108 atoms): 40 to 43 s each on one H100.", "single points in PBEsol, RPBE, optB86b-vdW, in our DFT code, 2 runs (107 to 108 atoms): 11 to 16 s each on one H100.", "a search for single sites' forms with the learned potential PET-OMat-S 1.0, which only proposes structures, 2 runs (107 to 108 atoms): 37 to 382 s each on 4 vCPUs (AMD EPYC, Intel Xeon).", "r²SCAN relaxations of one site, in our DFT code, 2 runs (107 to 108 atoms): 60 to 127 s each on 8 vCPUs (AMD EPYC, AMD EPYC 9755)."]}